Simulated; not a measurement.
{"formula": "Zn(IO3)2·2H2O", "space_group": "P-1", "property": "electric field gradients and quadrupole couplings", "method": {"name": "r²SCAN+rVV10", "program": "dft", "known_error": "In our tests on 74 crystals, 83 quadrupole couplings of various elements lay typically 10% from the measured ones, and within 25% four times in five, though small ones can be far off."}, "notes": ["The gradients are for atoms at rest. Vzz is the tensor's principal value of largest size. A coupling is the size of eQVzz/h, for the isotope's tabulated quadrupole moment Q (Stone, IAEA, INDC(NDS)-0833, 2021). A site's number counts its element's sites in the structure's order.", "Spin–orbit coupling is left out, which can move the gradients at and beside I. In our tests it moved some heavy elements' by next to nothing, and Bi's in Bi₂Se₃ by over half.", "Our tests had no ²H. Where water or a CH₃, NH₃ or NH₄ group turns, a measured coupling is an average, and can be far smaller.", "The remaining notes are on the crystal's structure and ground state.", "The gap in r²SCAN+rVV10 is typically 20 to 30% too narrow, by our tests."], "caution": "Some of these results are doubtful; see the notes after them.", "structure": {"cell": {"a": 4.785, "b": 6.584, "c": 10.859, "alpha": 99.3, "beta": 90.8, "gamma": 93.54}, "sites": [["Zn", "1a", 0, 0, 0], ["Zn", "1b", 0, 0, 0.5], ["H", "2i", 0.2342, 0.3749, 0.0192], ["H", "2i", 0.3057, 0.3483, 0.5516], ["H", "2i", 0.4628, 0.2287, 0.0455], ["H", "2i", 0.4575, 0.2042, 0.4439], ["I", "2i", 0.0987, 0.7038, 0.7284], ["I", "2i", 0.3694, 0.7767, 0.2278], ["O", "2i", 0.1476, 0.5664, 0.142], ["O", "2i", 0.2011, 0.7889, 0.3771], ["O", "2i", 0.2048, 0.9875, 0.1689], ["O", "2i", 0.2357, 0.8002, 0.8858], ["O", "2i", 0.2571, 0.9039, 0.6453], ["O", "2i", 0.2737, 0.2396, 0.4774], ["O", "2i", 0.309, 0.2415, 0.9856], ["O", "2i", 0.3571, 0.5184, 0.6825]], "relaxed_in": "r²SCAN+rVV10", "starting_structure": "a calculated one from the Materials Project"}, "values": {"sites": {"Zn1": {"Vzz_1e21_V_per_m2": 2.3, "asymmetry": 0.92, "isotope": "67Zn", "quadrupole_coupling_size_MHz": 6.8, "highest_NQR_line_MHz": 1.82}, "Zn2": {"Vzz_1e21_V_per_m2": -3.37, "asymmetry": 0.98, "isotope": "67Zn", "quadrupole_coupling_size_MHz": 9.94, "highest_NQR_line_MHz": 2.64}, "H1": {"Vzz_1e21_V_per_m2": 3.28, "asymmetry": 0.07, "isotope": "2H", "quadrupole_coupling_size_MHz": 0.227, "highest_NQR_line_MHz": 0.174}, "H2": {"Vzz_1e21_V_per_m2": 2.99, "asymmetry": 0.11, "isotope": "2H", "quadrupole_coupling_size_MHz": 0.207, "highest_NQR_line_MHz": 0.161}, "H3": {"Vzz_1e21_V_per_m2": 3.0, "asymmetry": 0.12, "isotope": "2H", "quadrupole_coupling_size_MHz": 0.208, "highest_NQR_line_MHz": 0.162}, "H4": {"Vzz_1e21_V_per_m2": 3.33, "asymmetry": 0.11, "isotope": "2H", "quadrupole_coupling_size_MHz": 0.23, "highest_NQR_line_MHz": 0.179}, "I1": {"Vzz_1e21_V_per_m2": -54.3, "asymmetry": 0.07, "Vzz_axis": "at 58° to its shortest bond (to O)", "isotope": "127I", "quadrupole_coupling_size_MHz": 903, "highest_NQR_line_MHz": 271}, "I2": {"Vzz_1e21_V_per_m2": -55.1, "asymmetry": 0.13, "Vzz_axis": "along a", "isotope": "127I", "quadrupole_coupling_size_MHz": 916, "highest_NQR_line_MHz": 274}, "O1": {"Vzz_1e21_V_per_m2": 14.1, "asymmetry": 0.23, "isotope": "17O", "quadrupole_coupling_size_MHz": 8.71, "highest_NQR_line_MHz": 2.59}, "O2": {"Vzz_1e21_V_per_m2": 14.6, "asymmetry": 0.29, "isotope": "17O", "quadrupole_coupling_size_MHz": 9.05, "highest_NQR_line_MHz": 2.67}, "O3": {"Vzz_1e21_V_per_m2": 13.9, "asymmetry": 0.45, "isotope": "17O", "quadrupole_coupling_size_MHz": 8.63, "highest_NQR_line_MHz": 2.49}, "O4": {"Vzz_1e21_V_per_m2": 14.9, "asymmetry": 0.31, "isotope": "17O", "quadrupole_coupling_size_MHz": 9.25, "highest_NQR_line_MHz": 2.72}, "O5": {"Vzz_1e21_V_per_m2": 13.5, "asymmetry": 0.16, "isotope": "17O", "quadrupole_coupling_size_MHz": 8.35, "highest_NQR_line_MHz": 2.49}, "O6": {"Vzz_1e21_V_per_m2": -12.1, "asymmetry": 0.74, "isotope": "17O", "quadrupole_coupling_size_MHz": 7.47, "highest_NQR_line_MHz": 2.07}, "O7": {"Vzz_1e21_V_per_m2": -10.4, "asymmetry": 0.91, "isotope": "17O", "quadrupole_coupling_size_MHz": 6.41, "highest_NQR_line_MHz": 1.72}, "O8": {"Vzz_1e21_V_per_m2": 14.7, "asymmetry": 0.27, "isotope": "17O", "quadrupole_coupling_size_MHz": 9.08, "highest_NQR_line_MHz": 2.69}}}, "ground_state": {"method": "r²SCAN+rVV10", "program": "dft", "energy_above_hull_meV_per_atom": 0, "magnetic_order": "none"}, "notes_on_the_results": {"notes": ["By Löwdin's projections, I1's p orbital along the axis of Vzz holds 1.16 electrons, and the two across it 0.84 each on average; I2's p orbital along the axis of Vzz holds 1.15 electrons, and the two across it 0.84 each on average. These counts move charge from anions to cations, so they compare only between sites with like neighbours, and to about 0.03 electron. In our tests such counts followed large changes of a gradient, but not always those of about 10%.", "Where the asymmetry is near 1, Vzz's sign and axis say little."]}, "run_times": {"this_property": ["r²SCAN+rVV10 single point with electric field gradients (30 atoms, 120 k-points): 17 s on 16 vCPUs (AMD EPYC).", "r²SCAN+rVV10 single point (30 atoms, 120 k-points): 26 s on 16 vCPUs (AMD EPYC).", "Together these used 11 vCPU-minutes."]}}